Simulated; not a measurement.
{"formula": "C24H46Cl2P2Pt", "space_group": "P-1", "property": "spin–orbit splittings at the band edges", "method": {"name": "r²SCAN with spin–orbit coupling", "program": "dft", "known_error": "In our tests on 11 semiconductors with no atom heavier than tellurium, r²SCAN's split-off energies were typically 5% under the measured ones (in Carrier and Wei, arXiv:cond-mat/0403409), while its gaps are usually too narrow, and its spin splittings have had only one test against measurement (Sakano et al., arXiv:1205.3005)."}, "notes": ["The bands, and so the gap, were made self-consistent with spin–orbit coupling, with no atom moved.", "The crystal has an inversion, which with time reversal keeps every level twofold, so no band's spins are split.", "Coordinates of k are in the reciprocal axes of the conventional cell.", "The remaining notes are on the crystal's structure and ground state.", "In a crystal of molecules, the gap in r²SCAN+rVV10 was typically 35 to 45% narrower than by G₀W₀ in our tests.", "With spin–orbit coupling a gap in r²SCAN+rVV10 is usually too narrow, so it needn't be nearer the real one than the gap without."], "structure": {"cell": {"a": 8.15, "b": 9.147, "c": 9.2, "alpha": 85.64, "beta": 65.56, "gamma": 87.02}, "sites": [["Pt", "1a", 0, 0, 0], ["C", "2i", 0.0086, 0.3428, 0.8024], ["C", "2i", 0.0193, 0.7876, 0.4273], ["C", "2i", 0.104, 0.2657, 0.6451], ["C", "2i", 0.0958, 0.5145, 0.2064], ["C", "2i", 0.1849, 0.8711, 0.3094], ["C", "2i", 0.2509, 0.6889, 0.8676], ["C", "2i", 0.257, 0.5275, 0.2494], ["C", "2i", 0.2956, 0.8028, 0.1479], ["C", "2i", 0.3384, 0.7821, 0.7105], ["C", "2i", 0.3853, 0.6529, 0.1602], ["C", "2i", 0.4089, 0.6803, 0.5727], ["C", "2i", 0.4881, 0.8767, 0.7085], ["P", "2i", 0.1423, 0.7896, 0.0493], ["H", "2i", 0.0017, 0.4365, 0.2937], ["H", "2i", 0.0602, 0.1404, 0.4771], ["H", "2i", 0.0613, 0.6949, 0.4867], ["H", "2i", 0.1113, 0.3667, 0.8446], ["H", "2i", 0.1428, 0.9813, 0.2821], ["H", "2i", 0.1417, 0.4633, 0.0919], ["H", "2i", 0.1416, 0.6266, 0.8639], ["H", "2i", 0.1815, 0.1722, 0.6683], ["H", "2i", 0.2025, 0.3402, 0.5574], ["H", "2i", 0.2088, 0.5373, 0.378], ["H", "2i", 0.2329, 0.8551, 0.6981], ["H", "2i", 0.2758, 0.8849, 0.3675], ["H", "2i", 0.3, 0.6185, 0.5683], ["H", "2i", 0.3332, 0.4234, 0.2257], ["H", "2i", 0.3492, 0.6086, 0.8802], ["H", "2i", 0.4018, 0.8794, 0.076], ["H", "2i", 0.4087, 0.1898, 0.2682], ["H", "2i", 0.4358, 0.9589, 0.7979], ["H", "2i", 0.4739, 0.6226, 0.0391], ["H", "2i", 0.4759, 0.7414, 0.4576], ["H", "2i", 0.4761, 0.6674, 0.2184], ["H", "2i", 0.445, 0.0655, 0.4087], ["H", "2i", 0.5069, 0.6007, 0.587], ["Cl", "2i", 0.2073, 0.1526, 0.0214]], "relaxed_in": "r²SCAN+rVV10", "starting_structure": "a measured one from the Crystallography Open Database"}, "values": {"r²SCAN_gap_without_the_coupling_eV": 3.39, "r²SCAN_gap_with_the_coupling_eV": 3.24, "valence_top_at": "Γ", "conduction_bottom_at": "near k = (0.21, −0.17, 0.25)", "valence_spin_splitting_meV": 0, "valence_spin_splitting_coefficient_α_eV_Å": 0, "conduction_spin_splitting_meV": 0, "conduction_spin_splitting_coefficient_α_eV_Å": 0}, "ground_state": {"method": "r²SCAN+rVV10", "program": "dft", "energy_above_hull_meV_per_atom": 54, "magnetic_order": "none"}, "notes_on_the_results": {"notes": ["Without the coupling, neither edge is a threefold level that lies clear of the other bands, so no split-off energy is given."]}, "run_times": {"this_property": ["r²SCAN single point, 2 runs (75 atoms): 13 s (3×3×3 k-mesh) and 27 s (64 k-points) on 16 vCPUs (Intel Xeon).", "r²SCAN single point with band energies, 2 runs (75 atoms, 3×3×3 k-mesh): 21 s (bands at 23 k-points) and 59 s (bands at 107 k-points) on 16 vCPUs (Intel Xeon).", "r²SCAN+SOC single point with band energies (75 atoms, 3×3×3 k-mesh, with a search for the band edges over many further k-points): 57 s on 16 vCPUs (Intel Xeon).", "Together these used 47 vCPU-minutes."]}}